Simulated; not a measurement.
{"formula": "Sr3Ga4", "space_group": "Immm", "property": "plasma frequency and Fermi velocity", "method": {"name": "r²SCAN", "program": "The DFT code and BoltzTraP2 26.3.1", "known_error": "In our tests on 28 metals, its plasma frequencies missed the measured ones by 13% in the median and were mostly too high, most of all in the magnets Fe and FeSn, at 1.7 and 2.6 times the measured."}, "notes": ["BoltzTraP2 interpolated the bands from 484 irreducible k-points. The sums over the Fermi surface are at 300 K, without spin–orbit coupling. The plasma frequency is Drude's, unscreened. All electrons are taken to have one mean free path λ, which isn't calculated. Correlations that make electrons heavier are left out."], "structure": {"cell": {"a": 4.363, "b": 4.769, "c": 19.4}, "sites": [["Sr", "2a", 0, 0, 0], ["Sr", "4j", 0.5, 0, 0.1827], ["Ga", "4i", 0, 0, 0.4352], ["Ga", "4j", 0.5, 0, 0.3677]], "relaxed_in": "r²SCAN", "starting_structure": "a calculated one from the Alexandria database"}, "values": {"plasma_frequency_eV": 2.7, "rms_fermi_velocity_1e5_m_per_s": 3.61, "resistivity_times_mean_free_path_1e-16_ohm_m2": 25.6, "lowest_plasma_frequency_eV": 1.99, "highest_plasma_frequency_eV": 3.22, "resistivity_times_mean_free_path_along_best_axis_1e-16_ohm_m2": 18.0, "resistivity_times_mean_free_path_along_worst_axis_1e-16_ohm_m2": 45.4}, "ground_state": {"method": "r²SCAN", "program": "dft", "energy_above_hull_meV_per_atom": 13, "magnetic_order": "none"}, "notes_on_the_results": {"notes": ["The plasma frequency is 3.22 eV along a, 2.77 along b and 1.99 along c, with a root mean square of 2.70. On their own k-mesh, these sums have 0.62 states per eV and atom at the Fermi level.", "The resistivity times λ is 18.0 × 10⁻¹⁶ Ω m² along a, 25.3 along b and 45.4 along c, with a harmonic mean of 25.6."]}, "run_times": {"this_property": ["r²SCAN single point with band energies (7 atoms, 243 k-points, bands at 73 k-points): 16 s on 4 vCPUs (AMD EPYC).", "r²SCAN single point with band energies, 4 runs (7 atoms, 243 k-points): from 10 s (bands at 192 k-points) to 18 s (bands at 320 k-points) on 16 vCPUs (AMD EPYC), summing to 57 s.", "BoltzTraP2, band interpolation and Boltzmann transport, 3 runs (7 atoms): from 4 s (6 bands, 73 irreducible k-points) to 5 s (6 bands, 484 irreducible k-points) on 4 vCPUs (AMD EPYC), summing to 13 s.", "Together these used 17 vCPU-minutes."]}}